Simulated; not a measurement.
{"formula": "Y3RhPt2In2Ge", "space_group": "Amm2", "property": "electric field gradients and quadrupole couplings", "method": {"name": "r²SCAN", "program": "dft", "known_error": "These runs use's own PAW data, which differ from the ground state's."}, "notes": ["The gradients are for atoms at rest. Vzz is the tensor's principal value of largest size. A coupling is the size of eQVzz/h, for the isotope's tabulated quadrupole moment Q (Stone, IAEA, INDC(NDS)-0833, 2021). A site's number counts its element's sites in the structure's order.", "Spin–orbit coupling is left out, which can move the gradients at and beside Pt and In. In our tests it moved some heavy elements' by next to nothing, and Bi's in Bi₂Se₃ by over half.", "At Y1, Y2, Rh, In and Ge, a coarser mesh of k-points may change the gradient by up to a quarter, or by 0.04 × 10²¹ V/m² where it is small.", "We haven't compared a gradient at Pt with measurement, so the known error doesn't cover it."], "caution": "Some of these results are doubtful; see the notes after them.", "values": {"sites": {"Y1": {"Vzz_1e21_V_per_m2": 6.64, "asymmetry": 0.24}, "Y2": {"Vzz_1e21_V_per_m2": 2.26, "asymmetry": 0.15}, "Rh": {"Vzz_1e21_V_per_m2": -5.64, "asymmetry": 1.0}, "Pt": {"Vzz_1e21_V_per_m2": 41.8, "asymmetry": 0.07, "Vzz_axis": "along a"}, "In": {"Vzz_1e21_V_per_m2": 5.19, "asymmetry": 0.62, "isotope": "115In", "quadrupole_coupling_size_MHz": 96.9, "highest_NQR_line_MHz": 15.6}, "Ge": {"Vzz_1e21_V_per_m2": -4.17, "asymmetry": 0.51, "isotope": "73Ge", "quadrupole_coupling_size_MHz": 19.8, "highest_NQR_line_MHz": 3.23}}}, "structure": {"cell": {"a": 3.757, "b": 13.111, "c": 7.577}, "sites": [["Y", "2a", 0, 0, 0], ["Y", "4d", 0, 0.2003, 0.3685], ["Rh", "2a", 0, 0, 0.532], ["Pt", "4e", 0.5, 0.1673, 0.0758], ["In", "4e", 0.5, 0.1236, 0.7044], ["Ge", "2b", 0.5, 0, 0.314]], "relaxed_in": "r²SCAN", "starting_structure": "a calculated one from the Open Quantum Materials Database"}, "ground_state": {"method": "r²SCAN", "program": "dft", "energy_above_hull_meV_per_atom": 24, "magnetic_order": "none"}, "notes_on_the_results": {"notes": ["By Löwdin's projections in the DFT code, Pt's d orbitals hold 9.03 electrons, and dxy + dx²−y² − (dxz + dyz)/2 − dz² is −0.01, with z along the axis of Vzz. These counts move charge from anions to cations, so they compare only between sites with like neighbours, and to about 0.03 electron. A positive imbalance makes Vzz more positive, but uneven p orbitals, which aren't counted, often outweigh it.", "The gradient at Pt is what is left of large parts that cancel.", "Where the asymmetry is near 1, Vzz's sign and axis say little."]}, "run_times": {"this_property": ["r²SCAN single point with electric field gradients (9 atoms, 2,176 k-points): 2.5 min on 4 vCPUs (Intel Xeon).", "r²SCAN single point with electric field gradients on a coarser k-mesh as a check (9 atoms, 1,092 k-points): 3.0 min on 4 vCPUs (Intel Xeon).", "r²SCAN single point (9 atoms, 480 k-points): 57 s on 4 vCPUs (AMD EPYC).", "Together these used 26 vCPU-minutes."]}}